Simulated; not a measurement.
{"formula": "Al2SiTe", "space_group": "I-42d", "property": "point defect", "of": {"defect": "Te on Al's site"}, "method": {"name": "HSE06 supercell at one k-point, with the atoms held where r²SCAN+rVV10 left them after a search in PBEsol, and corrected for its size", "program": "VASP 6.6.1, with our DFT code for the band gap and the permittivities, and pydefect 0.10.1 for the correction"}, "notes": ["Charges from +3 to −1 were calculated, in a supercell of 48 atoms whose images lie 11.1 Å apart. There, at one mean-value k-point, away from Γ, VASP relaxed 19 defect structures with PBEsol, and then, with r²SCAN+rVV10, the best at each charge that the defect held. A relaxation stops, often at its first step in the second functional, once it is predicted to gain under 4 meV more in the first or 8 meV in the second, and that gain is counted. One that runs out of steps may have up to 50 meV left. The size correction (after Kumagai and Oba) uses a static permittivity of 11.5 to 12.1 by axis.", "Only the nearest neighbours are listed, so longer bonds may be left out.", "The remaining notes are on the crystal's structure and ground state.", "The gap in r²SCAN+rVV10 is typically 20 to 30% too narrow, by our tests.", "With spin–orbit coupling a gap in r²SCAN+rVV10 is usually too narrow, so it needn't be nearer the real one than the gap without."], "caution": "Some of these results are doubtful; see the notes after them.", "values": {"host_band_gap_eV": 1.58, "stable_charges": [1, 0, -1], "transition_levels": [{"charges": "+1/0", "above_valence_band_eV": 0.33, "below_conduction_band_eV": 1.26}, {"charges": "0/-1", "above_valence_band_eV": 0.84, "below_conduction_band_eV": 0.74}]}, "structure": {"cell": {"a": 5.941, "c": 11.883}, "sites": [["Al", "8d", 0.2047, 0.25, 0.125], ["Si", "4a", 0, 0, 0], ["Te", "4b", 0, 0, 0.5]], "relaxed_in": "r²SCAN+rVV10", "starting_structure": "a calculated one from the Alexandria database"}, "ground_state": {"method": "r²SCAN+rVV10", "program": "our DFT code", "energy_above_hull_meV_per_atom": 41, "magnetic_order": "none"}, "notes_on_the_results": {"notes": ["VASP then ran HSE06 on five of the defect's structures and on the perfect cell, with the atoms held. Those are the states that were stable in r²SCAN or might become so, and the hybrid hasn't tested any other charge. The valence-band top is the perfect cell's highest level, moved by r²SCAN's step from its k-point to the true top, and the gap of 1.6 eV is HSE06's by our DFT code. These values leave out spin–orbit coupling, which narrows the ground state's gap by 0.12 eV.", "As the Fermi level rises through the gap, the defect's charge goes from +1 to 0, then −1. (+1/0) lies 0.33 eV above the valence-band top and 1.26 eV below the conduction-band bottom. (0/−1) lies 0.84 eV above the valence-band top and 0.74 eV below the conduction-band bottom.", "Counting from the valence-band top, the study from r²SCAN+rVV10's energies, in the same gap, has (+1/0) at 0.32 eV; (0/−1) at 0.89 eV.", "At a charge of +1, it has 2 Si at 2.62 Å and 2 Te at 3.04 to 3.11 Å, where Al had 2 Si at 2.43 Å and 2 Te at 2.74 Å, and lies 0.3 Å off the site. At a charge of 0, with one unpaired electron and 72% of the atoms' spin on two Te, it has 2 Si at 2.55 Å and 1 Te at 3.15 Å, where Al had 2 Si at 2.43 Å and 2 Te at 2.74 Å (of which 1 Te is now 3.66 Å away), and lies 1.0 Å off the site. At a charge of −1, it has 2 Si at 2.54 Å and 1 Te at 3.32 Å, where Al had 2 Si at 2.43 Å and 2 Te at 2.74 Å (of which 1 Te is now 3.57 Å away), and lies 0.8 Å off the site.", "In r²SCAN another spin lay about as low at a charge of +1. The hybrid wasn't run with that spin, so such a charge may be more stable than it seems here."], "on_the_method": {"known_error": "This sort of defect wasn't checked systematically, but donors' levels deeper than 0.1 eV were 0.3 eV from measured ones on average, and anion vacancies' 0.5 eV."}}, "run_times": {"this_property": ["Our DFT code, r²SCAN single point, 2 runs (8 atoms): 4 s (75 k-points) and 9 s (200 k-points) on 4 vCPUs.", "Our DFT code, r²SCAN single point with band energies, 3 runs (8 atoms, 75 k-points): from 5 s (bands at 6 k-points) to 8 s (bands at 22 k-points) on 4 vCPUs, summing to 20 s.", "Our DFT code, HSE06 single point with band energies (8 atoms, 75 k-points, bands at 3 k-points): 58 s on 16 vCPUs (AMD EPYC).", "Our DFT code, r²SCAN single point with band energies (8 atoms, 5×5×5 k-mesh, bands at 4 k-points): 7 s on 4 vCPUs (AMD EPYC).", "Our DFT code, r²SCAN DFPT Γ-point phonons, permittivity and Born charges with their ground state (8 atoms, 147 k-points, 8×8×8 k-mesh for the density and further k-points of its own for the field's response): 28 s on 16 vCPUs (AMD EPYC).", "pydefect, finite-size charge corrections, 25 runs: 2 to 3 s each on 4 vCPUs, summing to 60 s.", "Its runs, timed or not, include those on the perfect crystal, and the semilocal search for the defect's structures."]}}